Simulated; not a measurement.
{"material": "Fm-3m ZrN(100) on P6₃/mmc Ru(0001)", "family": "joints between two conductors", "design": {"substrate": "Ru", "film": "ZrN", "fit": 1}, "method": "One abrupt interface between two stoichiometric slabs in vacuum, at 0 K, with the film strained to the substrate. Indices are on the axes of each space group's standard setting. Each crystal was relaxed beforehand in r²SCAN+rVV10 in VASP. The learned potential PET-MAD ranked its faces and endings, and with D3 chose the arrangement, and but for magnetic metals and some other magnets set the film's thinning and inner displacements and each slab's far face, which DFT holds as they are. r²SCAN+rVV10 in our DFT code (PAW, 480 eV, dipole correction) relaxed up to 6 Å on each side of the interface, and the same atoms of each slab alone, for up to three pairs of endings. The values are those of the pair with the highest work of separation less the cost of its two cuts, which is the potential's less what the bare slabs gain in DFT.", "check_against_measurements": {"summary": "The works were compared with published values for 30 pairs. The 6 pairs of solid elements, whose values rest on estimated surface energies, were 0.27 J/m² off (root mean square), but the 24 of a metal on a carbide, nitride or boride, mostly measured as liquid drops and then raised by 28% (the median by which the solid metals' calculated surface energies exceed their liquids' measured surface tensions), were 1.3 J/m² too high on average, and their differences hardly beat predicting none (1.15 against 1.26 J/m²). The work functions of 41 faces, nearly all of elements, were 0.31 eV off, and 0.11 eV too low on average. Works between other compounds, and the distance, are unchecked. About a fifth of the library was added after this comparison: most of its magnets, ordered alloys and semimetals, every crystal of over 24 atoms, and those with Pr, Nd or a noble gas.", "properties": {"work of separation": {"bar": "missed, with an error in a change of 1.18 J/m², against a bar of 0.45 and 1.44 for predicting no change", "least_change_taken_as_resolved": "1.45 J/m²"}, "contact potential": {"bar": "missed, with an error in a change of 0.41 eV, against a bar of 0.30 and 0.82 for predicting no change", "least_change_taken_as_resolved": "0.45 eV"}}}, "warnings": ["Nothing tests how far the two crystals would react in time, or whether this interface could be grown. Other faces, endings or oxygen contents can give very different values."], "substrate": {"formula": "Ru", "space_group": "P6_3/mmc", "lattice_lengths_A": [2.699, 2.699, 4.267], "face": "(0001)", "cells_in_the_ending": 1, "outer_planes_before_relaxing": "Ru, Ru at 2.1 Å", "bare_work_function_eV": 5.14}, "film": {"formula": "ZrN", "space_group": "Fm-3m", "lattice_lengths_A": [4.58, 4.58, 4.58], "face": "(100)", "cells_in_the_ending": 1, "outer_planes_before_relaxing": "ZrN, ZrN at 2.3 Å", "on_the_relaxed_bare_face": "each element's outermost atom lies at a depth of 0.0 Å for N and 0.2 Å for Zr", "note": "The lattice lengths are the unstrained crystal's, and the bare levels the strained film's.", "bare_work_function_eV": 2.18}, "fit": "3 cells of ZrN(100) on 5 of Ru(0001), with [001] along [1-100], in 31.5 Å² and 66 atoms; the film is strained by +2.1% and −1.8% in the plane and +0.2% along its normal", "values": {"work_of_separation_J_per_m2": 3.09, "shortest_distance_across_A": 2.29, "contact_potential_eV": -2.96}, "standard_errors": {}, "definitions": {"work_of_separation_J_per_m2": "The energy to part the interface into two relaxed slabs, with the film still strained.", "shortest_distance_across_A": "The shortest distance between an atom of the substrate and one of the film.", "contact_potential_eV": "The film's work function less the substrate's, on the bare faces that join."}, "search": ["the learned potential PET-MAD, with D3's dispersion, relaxed 32 placings, and has a work of separation of 3.00 J/m² for this one", "Ru ends, before relaxing and in one cell of its face, in Ru, Ru at 2.1 Å", "ZrN ends, before relaxing and in one cell of its face, in ZrN, ZrN at 2.3 Å"], "other_endings": [], "bonding": "shortest distance across 2.29 Å (N–Ru, the film's atom first); contacts within 1.17 times their covalent radii and 0.7 Å of both atoms' shortest: N–Ru 6.3 per nm² at 2.29–2.31 Å, Zr–Ru 15.8 per nm² at 2.56–2.87 Å", "structure": {"cell_A": [[0.0, 4.675, 0.0], [-6.748, -2.338, 0.0], [0.0, 0.0, 38.4]], "symbols": "Ru Ru Ru Ru Ru Ru Ru Ru Ru Ru Ru Ru Ru Ru Ru Ru Ru Ru Ru Ru Ru Ru Ru Ru Ru Ru Ru Ru Ru Ru Zr N Zr N Zr N Zr N Zr N Zr N Zr N Zr N Zr N Zr N Zr N Zr N Zr N Zr N Zr N Zr N Zr N Zr N", "substrate_atoms": 30, "positions_from_the_learned_potential_A": [[-5.4, 1.56, 6.9], [-4.05, 0.78, 8.95], [-5.4, 1.56, 11.1], [-4.03, 0.76, 13.24], [-5.33, 1.56, 15.32], [-4.16, 0.78, 17.77], [-2.7, 1.56, 6.9], [-1.35, 0.78, 8.95], [-2.7, 1.56, 11.1], [-1.39, 0.78, 13.21], [-2.73, 1.57, 15.48], [-1.27, 0.77, 17.36], [-4.05, -0.78, 6.9], [-2.7, 3.12, 8.95], [-4.05, -0.78, 11.1], [-2.72, 3.1, 13.24], [-4.02, -0.76, 15.48], [-2.58, 3.12, 17.78], [-6.75, -0.78, 6.9], [-5.4, -1.56, 8.95], [-0.0, 1.56, 11.1], [-5.36, -1.56, 13.21], [-6.75, -0.8, 15.22], [-5.47, -1.57, 17.36], [-1.35, 3.89, 6.9], [-6.75, 0.78, 8.95], [-1.35, 3.89, 11.1], [-0.0, 3.14, 13.21], [-1.42, 3.89, 15.32], [-6.75, 0.73, 17.22], [-6.74, -1.43, 31.3], [-4.49, -1.43, 31.5], [-6.74, 0.91, 29.11], [-6.74, -1.43, 29.15], [-6.74, -1.43, 26.84], [-2.24, 0.91, 26.84], [-6.74, 0.91, 24.54], [-6.74, -1.43, 24.54], [-6.75, -1.43, 22.26], [-6.74, 0.9, 22.18], [-6.74, 0.95, 19.75], [-6.74, -1.44, 20.09], [-4.49, 0.91, 31.3], [-2.24, 0.91, 31.5], [-4.5, -1.43, 29.11], [-4.49, 0.91, 29.15], [-4.49, 0.91, 26.84], [-6.74, 0.91, 26.84], [-4.49, -1.43, 24.54], [-4.49, 0.91, 24.54], [-4.5, 0.91, 22.27], [-4.49, -1.43, 22.19], [-4.49, -1.41, 19.85], [-4.5, 0.9, 20.01], [-2.25, 3.25, 31.3], [-6.74, 0.91, 31.5], [-2.25, 0.91, 29.11], [-2.24, 3.24, 29.15], [-2.24, 3.25, 26.84], [-4.49, -1.43, 26.84], [-2.24, 0.91, 24.54], [-2.24, 3.25, 24.54], [-2.24, 3.25, 22.27], [-2.25, 0.91, 22.19], [-2.25, 0.92, 19.85], [-2.24, 3.23, 20.01]], "relaxed_positions_A": [[-5.4, 1.56, 6.9], [-4.05, 0.78, 8.95], [-5.4, 1.56, 11.1], [-4.03, 0.76, 13.26], [-5.35, 1.57, 15.34], [-4.16, 0.8, 17.75], [-2.7, 1.56, 6.9], [-1.35, 0.78, 8.95], [-2.7, 1.56, 11.1], [-1.38, 0.78, 13.23], [-2.72, 1.58, 15.46], [-1.29, 0.79, 17.38], [-4.05, -0.78, 6.9], [-2.7, 3.12, 8.95], [-4.05, -0.78, 11.1], [-2.72, 3.1, 13.26], [-4.03, -0.76, 15.47], [-2.59, 3.14, 17.73], [-6.75, -0.78, 6.9], [-5.4, -1.56, 8.95], [-0.0, 1.56, 11.1], [-5.38, -1.56, 13.23], [-6.75, -0.79, 15.25], [-5.47, -1.54, 17.38], [-1.35, 3.89, 6.9], [-6.75, 0.78, 8.95], [-1.35, 3.89, 11.1], [-0.0, 3.13, 13.24], [-1.4, 3.9, 15.34], [-6.75, 0.77, 17.26], [-6.74, -1.47, 31.32], [-4.49, -1.47, 31.52], [-6.74, 0.87, 29.14], [-6.74, -1.47, 29.17], [-6.74, -1.47, 26.86], [-2.24, 0.87, 26.86], [-6.74, 0.87, 24.56], [-6.74, -1.47, 24.56], [-6.74, -1.47, 22.28], [-6.74, 0.87, 22.22], [-6.74, 0.89, 19.81], [-6.74, -1.48, 20.11], [-4.49, 0.87, 31.32], [-2.24, 0.87, 31.52], [-4.5, -1.47, 29.14], [-4.49, 0.87, 29.17], [-4.49, 0.87, 26.86], [-6.74, 0.87, 26.86], [-4.49, -1.47, 24.56], [-4.49, 0.87, 24.56], [-4.5, 0.87, 22.28], [-4.49, -1.47, 22.21], [-4.5, -1.46, 19.88], [-4.49, 0.86, 20.02], [-2.25, 3.21, 31.32], [-6.74, 0.87, 31.52], [-2.25, 0.87, 29.14], [-2.24, 3.21, 29.17], [-2.24, 3.21, 26.86], [-4.49, -1.47, 26.86], [-2.24, 0.87, 24.56], [-2.24, 3.21, 24.56], [-2.24, 3.21, 22.28], [-2.25, 0.87, 22.21], [-2.24, 0.88, 19.88], [-2.25, 3.2, 20.02]], "largest_force_eV_per_A": 0.047}, "run_times": ["structure search with the learned potential PET-MAD and D3 (66 atoms): 85 s on 16 vCPUs (AMD EPYC).", "r²SCAN+rVV10 relaxation of a slab in our DFT code, 3 runs (30 to 66 atoms): 35 to 156 s each on 16 vCPUs (AMD EPYC, Intel Xeon).", "r²SCAN+rVV10 single point of a slab in our DFT code, 3 runs (30 to 66 atoms): 38 to 119 s each on 16 vCPUs (AMD EPYC, Intel Xeon)."]}